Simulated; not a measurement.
{"formula": "MnH2Cl6", "space_group": "C2/c", "property": "refractive index and optical absorption", "method": {"name": "r²SCAN+U+rVV10 by independent particles, moved to HSE06's gap, without excitons, local fields, phonons or spin–orbit coupling", "program": "dft", "known_error": "We have no test on magnets, and in our tests on 54 other crystals with direct gaps over 1.2 eV, it missed the refractive index measured below the gap by 3% on average."}, "notes": ["The onsets share the error of HSE06's gap. In our tests on 44 magnetic insulators of 3d metals, HSE06 missed the measured gap, mostly an edge of absorption, by 0.7 eV on average, and was usually too wide.", "Coordinates of k are in the reciprocal axes of the conventional cell.", "The remaining notes are on the crystal's structure and ground state.", "In our tests on five chlorides and bromides, the gap in r²SCAN with a U was up to 1.5 eV too narrow.", "r²SCAN+U+rVV10 can choose the wrong magnetic order, or give one to a crystal that really has none."], "caution": "Some of these results are doubtful; see the notes after them.", "structure": {"cell": {"a": 12.317, "b": 10.762, "c": 5.838, "beta": 96.37}, "sites": [["Mn", "4e", 0, 0.0901, 0.25], ["H", "8f", 0.1258, 0.4767, 0.8062], ["Cl", "8f", 0.1053, 0.0721, 0.5988], ["Cl", "8f", 0.1103, 0.2291, 0.1331], ["Cl", "8f", 0.1302, 0.4075, 0.6243]], "relaxed_in": "r²SCAN+U+rVV10 (U = 1.7 eV on Mn)", "starting_structure": "a calculated one from the Alexandria database"}, "values": {"refractive_index_at_long_wavelengths": 2.05, "electronic_permittivity": 4.2, "refractive_index_at_589_nm": 2.46, "refractive_index_at_589_nm_by_polarisation": {"nearly perpendicular to the bc plane": 2.2, "along b": 2.53, "at 4° from c": 2.63}, "birefringence_at_long_wavelengths": 0.202, "birefringence_at_589_nm": 0.435, "abbe_number": null, "onset_of_direct_absorption_at_1_per_μm_eV": 1.92, "onset_above_band_gap_eV": 0.22, "onset_of_direct_absorption_at_10_per_μm_eV": 2.46, "direct_absorption_at_589_nm_per_μm": 2.7, "efficiency_of_an_ideal_solar_cell_0.5_μm_thick_by_direct_absorption_percent": 20.6}, "ground_state": {"method": "r²SCAN+U+rVV10", "program": "dft", "energy_above_hull_meV_per_atom": 52, "magnetic_order": "ferromagnetic", "kind_of_order_is_decided_in_this_method": false}, "notes_on_the_results": {"notes": ["Every transition is moved up by 0.99 eV, which makes the least direct gap 1.86 eV, as in HSE06. The band gap in HSE06 is 1.70 eV, and without a phonon or the flip of a spin nothing is absorbed between the two.", "The transition across r²SCAN+U+rVV10's least direct gap, at the zone-boundary point k = (1, 0, 0), is weak: its Kane energy 2|p|²/m is 0.01 eV, as a mean over polarisations. The first transition at that point whose mean Kane energy is 1 eV or more lies 2.27 eV higher.", "Some polarisation reaches 1 per μm at 1.88 eV, and at 2.04 eV all of them do, a spread of 0.16 eV. The first polarisation lies at 3° from c and the last at 7° from a, 73° apart. In between, the strongest absorption falls back to 1.9 per μm, at 2.01 eV.", "Up to 9 eV, the mean ε₂, smoothed by 0.1 eV, has peaks of 2.9 at 2.7 eV, 4.4 at 4.2 eV and 1.7 at 6.3 eV.", "Light of 589 nm lies above the direct gap, so the index there is the real part of a complex one, which we haven't tested and which can change fast with the wavelength. The mean index rises by 0.1140 from 656 to 486 nm, for an Abbe number of 12.9, which doesn't count, since the crystal absorbs at or near those wavelengths.", "Sunlight (AM1.5G) offers 22.6 mA/cm² above the band gap of 1.70 eV, of which a film 500 nm thick on a mirror, with no reflection at its front, absorbs 16.1 by direct transitions. With only the radiative loss of a perfect absorber with that gap, a film's efficiency would be 20.6%. That is as uncertain as the absorption near the edge.", "The shift exceeds the gap that it corrects, so the strength of the absorption near the edge is uncertain. Where that absorption is strong, the index is uncertain too, even at long wavelengths. In a magnet one shift for all transitions is crude, and those within an ion's own shell, which colour many such crystals, are missing. Local fields would lower the index and the absorption most for light polarised perpendicular to its chains.", "The remaining notes are on the crystal's structure and ground state.", "The magnetic order is undecided, since the lowest states are too close to rank with confidence.", "The gap depends on the order: in r²SCAN+U+rVV10 and on the same k-points, another state, with opposed spins and no net moment, has a gap that is 0.06 eV wider."]}, "run_times": {"this_property": ["HSE06 single point with band energies (18 atoms, 24 k-points, bands at 4 k-points, spin-polarised): 28 s on 16 vCPUs (AMD EPYC).", "r²SCAN+U+rVV10 single point with independent-particle optics (18 atoms, 120 k-points, 60-point k-mesh for the optics, 145 bands, k·p interpolation between the k-points, spin-polarised): 91 s on 16 vCPUs (Intel Xeon).", "r²SCAN+U+rVV10 single point with independent-particle optics (18 atoms, 120 k-points, 1 k-point for the optics, 36 empty bands, spin-polarised): 36 s on 16 vCPUs (AMD EPYC).", "Together these used 41 vCPU-minutes."]}}